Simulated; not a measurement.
{"formula": "Ag6CrF12", "space_group": "R-3", "property": "magnetic ground state among collinear orders", "method": {"name": "r²SCAN", "program": "dft", "known_error": "On oxides and halides that come out as metals without a U in our tests, it told rightly whether a magnet has a net moment or is an antiferromagnet in 25 of 44, and gave moments to 32 of 38 that have no magnetic order. Its competing phases and elements may have used one too. Put on one zero, their energies agreed within 0.13 meV per atom in nine of ten, but about one magnetic run in fifty ended in another state."}, "notes": ["The moments are spins alone, and a site's is that within a sphere whose radius is about 0.4 of its atom's shortest bond.", "A label such as F1 counts that element's sites, in the structure's order.", "The polarisation is averaged over about 0.1 eV.", "Without a U, r²SCAN can turn an insulating oxide or halide with moments into a metal.", "r²SCAN can give a metal moments that are too large, or that the real one lacks, and can choose the wrong order."], "caution": "Some of these results are doubtful; see the notes after them.", "values": {"magnetic_order": "ferrimagnetic", "kind_of_order_is_decided_in_this_method": true, "net_moment_μB_per_formula_unit": 0.0, "site_moments_μB": {"Ag": -0.28, "Cr": 2.15, "F1": -0.12}, "spin_polarisation_at_fermi_level_percent": 100, "whole_band_gap_of_the_insulating_spin_eV": 2.68, "list_of_orders": [{"order": "parallel spins on Cr with Ag opposed", "energy_meV_per_magnetic_atom": -216}, {"order": "spins opposed in 1/3 of the Cr–Cr pairs at 6.58 Å", "energy_meV_per_magnetic_atom": -168}, {"order": "spins opposed in all of the Cr–Cr pairs at 6.58 Å", "energy_meV_per_magnetic_atom": -121}, {"order": "parallel spins", "energy_meV_per_magnetic_atom": 0}]}, "structure": {"cell": {"a": 9.935, "c": 9.559}, "sites": [["Ag", "18f", 0.0439, 0.2529, 0.6555], ["Cr", "3a", 0, 0, 0], ["F", "18f", 0.02, 0.2286, 0.3974], ["F", "18f", 0.0451, 0.176, 0.8921]], "relaxed_in": "r²SCAN", "starting_structure": "a calculated one from the Alexandria database"}, "ground_state": {"method": "r²SCAN", "program": "dft", "energy_above_hull_meV_per_atom": 0}, "notes_on_the_results": {"notes": ["By their coarse meshes of k-points, the list's energies can be several meV off.", "The pairs that F bridges at over 140° are Ag–F–Cr at 4.03 Å (141°), all opposed.", "This is the lowest state found from 22 collinear starts. The list's distances and energies, per Cr, are from rougher runs with fewer k-points, on the structure relaxed from parallel spins. With the two compared states relaxed and with the full k-points, the best other state whose large spins aren't parallel lies 40 meV per Cr higher. The list leaves out further states, from −90 up.", "By our own fit to the orders' energies, the couplings compete. So a non-collinear order, which this search leaves out, is likely to be lower.", "It is a half-metal, with its gap in the spin of the negative moments."]}}